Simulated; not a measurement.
{"formula": "Na3LiU3Se8", "space_group": "R-3m", "property": "band gap", "method": {"name": "HSE06, without phonons or spin–orbit coupling", "program": "dft", "known_error": "We have no test on such magnets, and in our tests on four magnetic dioxides of actinides HSE06 missed the measured gap by 0.3 eV on average."}, "notes": ["Whether the gap is direct is judged in the zone of the magnetic cell, which is twice as large as the crystal's primitive cell and folds its bands.", "Spin–orbit coupling, which is left out, splits a partly filled f shell, and may change this gap markedly.", "The remaining notes are on the crystal's structure and ground state.", "A partly filled 5f shell has several states in r²SCAN, and a calculation can end in one that is up to 0.1 eV per atom above the lowest, with another gap and another ranking of the magnetic orders.", "The ground state's moments on uranium are the spins alone, without the orbital moments that spin–orbit coupling brings. The real moments on uranium, and their order, may be quite different, or they may vanish.", "r²SCAN puts the filled 5f levels of uranium too high and the empty ones too low, so the real gap may be much wider than r²SCAN's.", "r²SCAN+rVV10 can choose the wrong magnetic order, or give one to a crystal that really has none."], "caution": "The crystal's structure or ground state is in some doubt; see the notes after the results.", "values": {"band_gap_eV": 2.2, "gap_type": "indirect, but nearly direct", "least_direct_gap_eV": 2.21, "band_gap_with_spin_orbit_eV": null}, "structure": {"cell": {"a": 8.238, "c": 20.328}, "sites": [["Na", "9d", 0.5, 0, 0.5], ["Li", "3a", 0, 0, 0], ["U", "9e", 0.5, 0, 0], ["Se", "6c", 0, 0, 0.2529], ["Se", "18h", 0.1626, 0.8374, 0.5912]], "relaxed_in": "r²SCAN+rVV10", "starting_structure": "a calculated one from the Alexandria database"}, "ground_state": {"method": "r²SCAN+rVV10", "program": "dft", "energy_above_hull_meV_per_atom": 36, "band_gap_eV": 0.52, "band_gap_with_spin_orbit_eV": 0.44, "magnetic_order": "antiferromagnetic", "kind_of_order_is_decided_in_this_method": false}, "notes_on_the_results": {"notes": ["HSE06 with spin–orbit coupling isn't set up here for magnets. The change that the coupling makes in r²SCAN+rVV10 would leave a gap of 2.12 eV, but what it does to this partly filled shell there needn't hold in HSE06.", "The remaining notes are on the crystal's structure and ground state.", "The magnetic order is undecided, since the lowest states are too close to rank with confidence.", "The ground state's band edges weren't searched for again with spin–orbit coupling, so its gap with that may be too wide."]}, "run_times": {"this_property": ["HSE06 single point with band energies, 2 runs (30 atoms, 4 k-points, bands at 4 k-points, spin-polarised): 4.7 to 6.0 min each on 32 vCPUs (AMD EPYC).", "PBEsol+U single point, 2 runs (30 atoms, 4 k-points, spin-polarised): 10 to 98 s each on 4 vCPUs (AMD EPYC).", "PBEsol+U search for the lowest filling of the orbitals (30 atoms, 4 k-points, spin-polarised, light settings): 2.3 min on 4 vCPUs (AMD EPYC).", "Together these used 6.0 vCPU-hours."]}}